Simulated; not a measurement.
{"formula": "Sn2(PO4)Cl", "space_group": "Ama2", "property": "large polarons", "method": {"name": "r²SCAN, by Fröhlich's model and Feynman's solution of it, from the band masses, the Born charges and the vibrations at Γ", "program": "dft", "known_error": "In our tests on six simple semiconductors and halides, the electrons' coupling lay within 20% of the value that follows from measurements in five (listed by Devreese, arXiv:cond-mat/0004497) and was half of it in CuCl (whose measured phonon we took from memory), and holes, edges of d or f bands and compounds of Pb, Bi or Po weren't tested."}, "notes": ["Spin–orbit coupling is left out. Where an edge is made of the levels of Sn, other than s levels, it can change that carrier's mass severalfold, and the other values change with the mass.", "Masses are in electron masses, at the polar phonons' energy from each band edge, and α is the Fröhlich coupling. The model leaves out short-range forces, which can trap a carrier whatever its α.", "Here k is in the reciprocal vectors of the cell that is given.", "The remaining notes are on the crystal's structure and ground state.", "The gap in r²SCAN is typically 20 to 30% too narrow, by our tests."], "structure": {"cell": {"a": 13.34, "b": 8.904, "c": 4.81}, "sites": [["Sn", "8c", 0.111, 0.1964, 0], ["P", "4b", 0.25, 0.3658, 0.4838], ["O", "4b", 0.25, 0.0404, 0.977], ["O", "4b", 0.25, 0.3133, 0.1748], ["O", "8c", 0.1546, 0.3076, 0.6228], ["Cl", "4a", 0, 0, 0.5882]], "relaxed_in": "r²SCAN", "starting_structure": "a calculated one from the Materials Project"}, "values": {"electron_frohlich_coupling": null, "electron_polaron_binding_meV": null, "electron_polaron_mass_m_e": null, "hole_frohlich_coupling": 3.59, "hole_polaron_binding_meV": 135, "hole_polaron_mass_m_e": 1.6, "mean_longitudinal_polar_phonon_meV": 36}, "ground_state": {"method": "r²SCAN", "program": "dft", "energy_above_hull_meV_per_atom": 0, "magnetic_order": "none"}, "notes_on_the_results": {"notes": ["ε∞ is 4.10 and ε₀ is 23.9, and 1/ε∞ − 1/ε₀, as a mean over directions, is 0.200. The longitudinal polar modes that screen most lie between 15 and 131 meV. One mean stands for them only roughly.", "Electrons, at the zone-boundary point k = (0, 0.5, 0.5): the conductivity mass is 0.61, and α uses ⟨√m⟩² = 0.62. Summed over the polar modes, α is 3.29, and with a mean phonon of 36 meV the length √(ħ/2mω) is 13.2 Å. The polaron is bound by 123 meV, and its mass is 1.2. None of these numbers for the electrons counts as a value, since in r²SCAN another valley at a point near the zone-boundary point k = (0, 1, 0), or a flat stretch of the band, lies within 0.05 eV of their edge, and the model leaves that out.", "Holes, at the zone-boundary point k = (0, 1, 0): the conductivity mass is 0.70, and α uses ⟨√m⟩² = 0.73. Summed over the polar modes, α is 3.59, and with a mean phonon of 36 meV the length √(ħ/2mω) is 12.1 Å. The polaron is bound by 135 meV, and its mass is 1.6. Another valley at the zone-boundary point k = (0.5, 0.5, 0.5), 0.12 eV further from the gap, is left out."]}, "run_times": {"this_property": ["r²SCAN DFPT Γ-point phonons, permittivity and Born charges with their ground state (16 atoms, 30 k-points, further k-points of its own for the field's response): 40 s on 16 vCPUs (AMD EPYC).", "r²SCAN DFPT Γ-point phonons with their ground state (16 atoms, 120 k-points): 64 s on 16 vCPUs (AMD EPYC).", "r²SCAN single point with band energies, 2 runs (16 atoms, 30 k-points): 13 s (bands at 56 k-points) and 14 s (bands at 105 k-points) on 16 vCPUs (AMD EPYC).", "r²SCAN single point with band energies, 6 runs (16 atoms, 30 k-points): from 13 s (bands at 6 k-points) to 24 s (bands at 24 k-points) on 4 vCPUs (AMD EPYC), summing to 2.0 min.", "Together these used 43 vCPU-minutes."]}}